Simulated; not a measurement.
{"formula": "CeSc3S6", "space_group": "P2_1/m", "property": "effective masses", "method": {"name": "r²SCAN without spin–orbit coupling or phonons, as the bare bands' conductivity masses, averaged over each edge's carriers at 300 K", "program": "The DFT code and BoltzTraP2 26.3.1", "known_error": "Our tests don't cover masses that fail their checks, or that are from a gap under 0.1 eV."}, "notes": ["Values are capped at 50 mₑ. A heavier mass is only rough, and the interpolation's noise can make it far too light.", "The remaining notes are on the crystal's structure and ground state.", "r²SCAN leaves the 4f electron of trivalent Ce at the Fermi level, which can make an insulator a metal. A partly filled 4f shell has several states in r²SCAN, and a calculation can end in one that is up to 0.1 eV per atom above the lowest.", "Beside the open 4f shell of trivalent Ce, Eu or Yb, the gap in r²SCAN usually opens at the 4f levels, and was 4 to 8 times too narrow in our tests on five oxides.", "r²SCAN can choose the wrong magnetic order, or give one to a crystal that really has none."], "caution": "Some of these results are doubtful; see the notes after them.", "values": {"electron_mass_mₑ": null, "hole_mass_mₑ": null}, "structure": {"cell": {"a": 10.694, "b": 3.817, "c": 10.891, "beta": 109.42}, "sites": [["Ce", "2e", 0.0535, 0.25, 0.2], ["Sc", "2e", 0.1608, 0.25, 0.5902], ["Sc", "2e", 0.4485, 0.25, 0.3363], ["Sc", "2e", 0.6775, 0.25, 0.9986], ["S", "2e", 0.1261, 0.25, 0.965], ["S", "2e", 0.39, 0.25, 0.5551], ["S", "2e", 0.4766, 0.25, 0.1122], ["S", "2e", 0.7226, 0.25, 0.7664], ["S", "2e", 0.7965, 0.25, 0.2512], ["S", "2e", 0.9189, 0.25, 0.5862]], "relaxed_in": "r²SCAN", "starting_structure": "a calculated one from the Alexandria database"}, "ground_state": {"method": "r²SCAN", "program": "dft", "energy_above_hull_meV_per_atom": 22, "magnetic_order": "ferromagnetic", "kind_of_order_is_decided_in_this_method": false}, "notes_on_the_results": {"notes": ["Carrier masses, by BoltzTraP2 on the DFT code's bands in r²SCAN without spin–orbit coupling, whose gap is 0.10 eV. They are averaged over the carriers in all of a band edge's valleys at 300 K, with one relaxation time, and over magnetic domains. The figures in these notes are only a guide, and aren't given as values.", "Electrons, whose edge lies at Γ: 0.34 mₑ along b, 1.06 at 2° from [101] and 1.49 along [10−1], with a harmonic mean of 0.66. Their density-of-states mass, that of one band with both spins which would hold as many carriers as all their valleys do, is 0.51 mₑ. At the edge's own wavevector, the next band of its spin lies 0.68 eV higher. Among the states within 0.1 eV of the edge, that vertical distance falls to about 0.48 eV. The other spin's edge lies about 0.10 eV higher.", "Holes, whose edge lies at Γ: 11.1 mₑ along b, 71 at 11° from [10−1] and 120 at 12° from [101], with a harmonic mean of 26.6. Their density-of-states mass, that of one band with both spins which would hold as many carriers as all their valleys do, is 8.27 mₑ. At the edge's own wavevector, the next band of its spin lies 0.04 eV lower. Among the states within 0.1 eV of the edge, that vertical distance falls to zero. The other spin's edge lies about 0.80 eV lower.", "With a gap under 0.1 eV the masses are unsure, since a slight error in the levels could close it, or change a light mass greatly.", "The remaining notes are on the crystal's structure and ground state.", "The magnetic order is undecided, since the lowest states are too close to rank with confidence."]}, "run_times": {"this_property": ["r²SCAN single point with band energies, 6 runs (20 atoms, 224 k-points, spin-polarised): from 1.9 min (bands at 1 k-point) to 5.2 min (bands at 320 k-points) on 16 vCPUs (Intel Xeon), summing to 22 min.", "BoltzTraP2, band interpolation and Boltzmann transport (20 atoms, 6 bands, 468 irreducible k-points): 6 s on 4 vCPUs (Intel Xeon).", "Together these used 5.8 vCPU-hours."]}}